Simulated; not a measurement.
{"formula": "C12H14Cl4CuF2N2", "space_group": "P2_1/c", "property": "effective masses", "method": {"name": "r²SCAN+rVV10 without spin–orbit coupling or phonons, as the bare bands' conductivity masses, averaged over each edge's carriers at 300 K", "program": "The DFT code and BoltzTraP2 26.3.1"}, "notes": ["The layers lie in the bc plane.", "A carrier's mass is the harmonic mean over directions.", "The distance to the next band is the least at one k-point, among the states within 0.1 eV of the edge.", "A density-of-states mass is that of one band with both spins which would hold as many carriers.", "The moments are held in their order, which a real crystal may have lost at 300 K. Another order, even of nearly the same energy, can halve or double a heavy mass.", "Values are capped at 50 mₑ. A heavier mass is only rough, and the interpolation's noise can make it far too light.", "Coordinates of k are in the reciprocal axes of the conventional cell.", "The remaining notes are on the crystal's structure and ground state.", "r²SCAN binds monovalent Cu in halides too weakly against divalent Cu and the metal, by 0.3 to 0.5 eV for each Cu atom in our tests against measurement. So it makes the real CuCl, CuBr and CuI unstable, and halides with less Cu too stable.", "Without a U, the gap in r²SCAN+rVV10 of a compound with moments on an open d shell can be several times too narrow.", "r²SCAN+rVV10 can choose the wrong magnetic order, or give one to a crystal that really has none."], "caution": "Some of these results are doubtful; see the notes after them.", "values": {"electron_mass_mₑ": 3.2, "electron_masses_by_direction_mₑ": {"along b": 2.1, "along c": 2.2, "normal to the bc plane": "over 50"}, "electron_mass_within_layers_mₑ": 2.1, "electron_density_of_states_mass_mₑ": 6.3, "effective_density_of_conduction_states_at_300_K_per_cm3": 4e+20, "conduction_bottom_at": "near k = (0.1, 0.02, −0.46)", "distance_to_the_next_conduction_band_of_its_spin_eV": 0.0, "distance_to_the_conduction_bottom_of_the_other_spin_eV": 2.49, "hole_mass_mₑ": 1.7, "hole_masses_by_direction_mₑ": {"along c": 1.1, "along b": 1.2, "normal to the bc plane": "over 50"}, "hole_mass_within_layers_mₑ": 1.2, "hole_density_of_states_mass_mₑ": 1.3, "effective_density_of_valence_states_at_300_K_per_cm3": 3.9e+19, "valence_top_at": "Γ", "distance_to_the_next_valence_band_of_its_spin_eV": 0.1, "distance_to_the_valence_top_of_the_other_spin_eV": 0.37}, "structure": {"cell": {"a": 15.082, "b": 7.229, "c": 7.019, "beta": 97.5}, "sites": [["N", "4e", 0.1493, 0.0263, 0.523], ["H", "4e", 0.1108, 0.5611, 0.0958], ["H", "4e", 0.1344, 0.003, 0.3766], ["H", "4e", 0.1299, 0.1617, 0.5451], ["H", "4e", 0.227, 0.7009, 0.2947], ["H", "4e", 0.279, 0.2147, 0.3882], ["H", "4e", 0.3897, 0.7127, 0.4203], ["H", "4e", 0.4416, 0.2026, 0.5131], ["Cu", "2a", 0, 0, 0], ["C", "4e", 0.2448, 0.0079, 0.5866], ["C", "4e", 0.2744, 0.6144, 0.2332], ["C", "4e", 0.3036, 0.121, 0.5034], ["C", "4e", 0.3649, 0.6209, 0.3035], ["C", "4e", 0.3941, 0.1149, 0.5725], ["C", "4e", 0.4223, 0.504, 0.2228], ["Cl", "4e", 0.0208, 0.71, 0.2632], ["Cl", "4e", 0.152, 0.0388, 0.0665], ["F", "4e", 0.5101, 0.5045, 0.2938]], "relaxed_in": "r²SCAN+rVV10", "starting_structure": "a measured one from the Crystallography Open Database"}, "ground_state": {"method": "r²SCAN+rVV10", "program": "dft", "energy_above_hull_meV_per_atom": 167, "magnetic_order": "ferromagnetic", "kind_of_order_is_decided_in_this_method": false}, "notes_on_the_results": {"notes": ["Electrons, whose edge lies at a point near k = (0.1, 0.02, −0.46): 2.08 mₑ along b, 2.18 along c and 630 normal to the bc plane, with a harmonic mean of 3.19. Within the layers the mass runs from 2.08 mₑ along b to 2.18 along c, with a harmonic mean of 2.13. Their density-of-states mass, that of one band with both spins which would hold as many carriers as all their valleys do, is 6.30 mₑ. At the edge's own wavevector, the next band of its spin lies 0.02 eV higher. Among the states within 0.1 eV of the edge, that vertical distance falls to zero. The other spin's edge lies about 2.49 eV higher.", "Holes, whose edge lies at Γ: 1.14 mₑ along c, 1.17 along b and over 2400 normal to the bc plane, with a harmonic mean of 1.73. Within the layers the mass runs from 1.14 mₑ along c to 1.17 along b, with a harmonic mean of 1.16. Their density-of-states mass, that of one band with both spins which would hold as many carriers as all their valleys do, is 1.33 mₑ. At the edge's own wavevector, the next band of its spin lies 0.16 eV lower. Among the states within 0.1 eV of the edge, that vertical distance falls to about 0.10 eV. The other spin's edge lies about 0.37 eV lower.", "The gap of these bands, 0.99 eV, is well under HSE06's, 2.77, but HSE06 can overstate the gaps of such compounds, so either may be the nearer.", "The remaining notes are on the crystal's structure and ground state.", "Its volume ends 6% smaller than in the measured structure from which it began. The calculation leaves out thermal and zero-point expansion.", "The magnetic order is undecided, since the lowest states are too close to rank with confidence."], "on_the_method": {"known_error": "We have no test on magnets or on bands as narrow as its electrons', whose masses depend strongly on the functional, and whose real carriers often hop as small polarons."}}, "run_times": {"this_property": ["r²SCAN+rVV10 single point with band energies, 7 runs (70 atoms, 60 k-points, spin-polarised): from 51 s (bands at 1 k-point) to 3.7 min (bands at 320 k-points) on 16 vCPUs (AMD EPYC), summing to 14 min.", "BoltzTraP2, band interpolation and Boltzmann transport (70 atoms, 6 bands, 461 irreducible k-points): 8 s on 4 vCPUs (AMD EPYC).", "Together these used 3.7 vCPU-hours."]}}